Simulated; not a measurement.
{"film": "amorphous In–Zn oxide (In:Zn = 1:3)", "defect": "an added H₂ molecule", "series": "H₂ molecules in amorphous In–Zn oxide (In:Zn = 1:3), from site to site", "method": "Plane-wave PAW DFT in our DFT code, at the one k-point (¼, ¼, ¼) and at the film's own fixed lattice. r²SCAN found the structures, with the middle of a smooth cutoff at 330 eV in the searches and then at 540 eV. HSE06, DD-PBE0 and HISS are single points at those structures, at 510 eV. DD-PBE0 has 1/ε∞ = 0.252 of exact exchange, by the film's calculated ε∞, and HISS is a double range-separated hybrid. An even number of electrons was relaxed without spin, and then tested for a lower magnetic state in r²SCAN, but in the hybrids only at saddles with a narrow gap. \"HSE06, relaxed\" is no single point, but has each structure converged again in HSE06. At each charge DFT relaxed starting structures about the site, and for a full shell that stayed there a learned potential proposed more. The lowest form at the site was taken, which needn't be the lowest in the cell. Where hops were searched, it then settled, step by step, into any lower minimum that it reaches with its electrons kept, either over less than 0.2 eV or, if that minimum is no hop away, by a way no higher than its lowest hop. Values are for the settled form unless they say otherwise. Only intact H₂ was searched, and a split pair may lie lower. Its turning is treated as a harmonic vibration, which is crude in a wide void. A formation energy has the Fermi level at the conduction edge, counts O from ½O₂ and H from ½H₂ at rest, and has Kumagai and Oba's correction for a charge's images. A level (q/q′) is the Fermi level at which those charges tie. Levels are counted from the same method's conduction edge in the perfect cell, with its atoms at rest, so a negative one is in the gap and a positive one in the band. That edge is at Γ, from a 2×2×2 mesh. Electrons that spread over more than a quarter of the atoms are the band's, and give no value. Atoms' shares and charges, lengths and harmonic wavenumbers are r²SCAN's. A free energy adds the ideal gas and three modes for each atom that comes or goes, and no other change in the film's vibrations or edges. To see whether the glass itself had relaxed, each full shell's form was undone, with any missing O put back in the best of up to 25 holes. A form one hop away wasn't, and may include such a gain. It's the end of one of the lowest few hops, and others may end lower. In, Ga and Zn count as bonded to O within 2.65, 2.35 and 2.5 Å, and to H within 2.45, 2.2 and 2.25. A bond to O is broken or made if it passes that by 0.15 Å on both sides. Coordinates are in Å from the O, the vacant site, the H or the middle of two H.", "film's_making": "The film is modelled by 7 cubic, periodic and stoichiometric cells of 153 atoms, with no surface and no hydrogen of their own. A learned potential cooled each from a melt, at 30 K/ps from 1,900 to 700 K, at no pressure. Most compositions were cooled more slowly, but those like this one then tend to crystallise. 3 more of this film's cells were dropped for beginning to crystallise. r²SCAN relaxed the cells to zero pressure, though a cube keeps a shear stress of about 1 GPa, and aged them: it put a vacancy (neutral, and +2) or a proton at each O, or a hydride beside each metal atom, relaxed, undid that and relaxed again, and kept any form that was over 0.04 eV lower with no O–O or metal–metal bond. A wider search can still find lower ones. A sputtered or ALD film isn't made so, and its structure may differ.", "known_errors": "At 34 sites r²SCAN's search was repeated with twice the effort and another seed. Of their 60 forms, 49 kept their energy within 0.05 eV. Seven came out lower, by up to 0.4 eV (about 30% of r²SCAN's gap), and four higher, by up to 0.75. Forms in five compositions were relaxed again in cells eight times as large, in r²SCAN at the lower cutoff and with no new search. Some bare vacancies then gave their electrons to the band, and fell by 0.4 to 1.5 eV (30% of r²SCAN's gap or more), so the small cell can hold forms that a film wouldn't. They were all three neutral ones whose filled level lay within 0.3 eV of the conduction edge, three of 13 from there to 0.7, and seven of nine at +1 within 0.6, but none of 13 deeper forms. With electrons kept at the defect, 39 levels moved by 0.05 eV (root mean square; 4% of that gap), and 81 formation energies by 0.06, but 20 others, in which more than five atoms move over 0.5 Å, by 0.18 (15%). At the same structures, 16 r²SCAN levels differed in VASP by 0.04 eV, and 40 formation energies by 0.07 (root mean squares; 3 and 5% of the gap). From each method's conduction edge, 29 levels lay on average 0.57 eV higher in r²SCAN than in the RPA with G₀W₀'s edge, and 0.40 higher in HSE06 (19 and 14% of G₀W₀'s gap). DD-PBE0's and HISS's differed from the RPA's by 2 and 5% of it (root mean squares), though their gaps are 17% wider.", "lab_check": "We found no measured energy of H₂ in such a film, so that is unchecked. In crystalline ZnO, r²SCAN's harmonic H–H stretch was 1.4% under the one that measured lines imply.", "cell": {"atoms": "In18 Zn54 O81", "side_Å": 12.39, "film's_density_g/cm³": 6.03}, "site": "cell 3, site 72, an O that was chosen beside its cell's widest void", "cell's_gap_eV": {"r²SCAN": 0.96, "HSE06": 2.08, "DD-PBE0": 2.78, "HISS": 2.95, "HSE06, relaxed": 2.13}, "charges": [{"charge": "0", "starting_structures": "33, of which 1 went to another place or bonding", "hydrogen_is": "H₂", "hydrogen": [{"nearest_O_Å": 2.129, "other_H_Å": 0.753, "Bader_charge_e": 0.04}, {"nearest_O_Å": 2.295, "other_H_Å": 0.753, "Bader_charge_e": -0.06}], "from_the_chosen_site_Å": 2.7, "film's_change": {"furthest_move": "O by 0.11 Å"}, "atoms_within_3.5_Å_xyz": "H 0.35 0.15 -0.02; H -0.35 -0.15 0.02; Zn -1.13 1.43 1.63; O 2.38 0.07 0.60; O -2.28 -0.10 1.25; O 0.00 2.59 0.46; In 1.77 -1.86 0.77; Zn -0.42 2.29 -1.39; O -0.93 0.69 -2.47; O 1.30 -1.92 -1.45; In -0.60 -1.48 -2.28; O 0.10 -2.17 2.00; O -2.05 -1.98 -0.83; Zn -1.73 -2.23 1.18; O -0.11 0.98 3.25; Zn -3.42 -0.54 -0.30", "H's_wavenumbers_cm⁻¹": [4187, 684, 633, 548, 404, 369], "formation_energy_eV": {"r²SCAN": 0.24, "HSE06": 0.36, "DD-PBE0": 0.34, "HISS": 0.27, "HSE06, relaxed": 0.36}, "a_lower_form_one_hop_away": {"hop": "from H₂ to one H on metal and a hydroxyl", "barrier_in_r²SCAN_eV": 0.24, "formation_energy_eV": {"r²SCAN": -0.15, "HSE06": -0.14, "DD-PBE0": -0.15, "HISS": -0.17, "HSE06, relaxed": -0.14}}, "to_add_for_a_free_energy_eV": {"for its H, against 0.05 bar of H₂": {"100 °C": 0.64, "250 °C": 0.86, "400 °C": 1.07}}}], "note_on_the_runs": "A run of rough relaxations has up to four, with the time of all and the steps of the longest.", "run_times": ["rough r²SCAN relaxations of a search, in our DFT code, 11 runs (153 to 155 atoms): 44 to 635 s each on 8 vCPUs (AMD EPYC).", "relaxations with a learned potential, and not DFT (155 atoms): 5 s on one shared H100.", "r²SCAN relaxation and single point, in our DFT code (155 atoms): 122 s on 8 vCPUs (AMD EPYC).", "single points in HSE06, DD-PBE0, HISS, with the search for lower states, in our DFT code, 2 runs (153 to 155 atoms): 33 to 35 s each on one H200.", "HSE06 relaxation and single point, in our DFT code, 2 runs (153 to 155 atoms): 17 to 19 s each on one H200.", "r²SCAN force constants by finite differences, in our DFT code (155 atoms): 219 s on 8 vCPUs (AMD EPYC).", "the molecule H₂ in each method, in our DFT code (2 atoms): 55 s on one H200.", "r²SCAN relaxation and single point, in our DFT code (153 atoms): 11 s on one H200.", "single points in r²SCAN, HSE06, DD-PBE0, HISS, with the search for lower states, in our DFT code (153 atoms): 92 s on one H200.", "single points in HSE06, with the search for lower states, in our DFT code (153 atoms): 29 s on one H200."]}